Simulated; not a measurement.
{"formula": "TiNbB2", "space_group": "Amm2", "property": "optical response and colour of a metal", "method": {"name": "r²SCAN", "program": "dft", "known_error": "In our tests on 21 metals, its reflectance near 633 nm missed the measured one by 4 percentage points in the median, but by 19 to 28 in copper, TiN and AuAl₂, and in an earlier test by 38 in VN."}, "notes": ["The spectrum is that of independent particles, without local fields or spin–orbit coupling. The free electrons' damping isn't calculated, but taken as 0.1 eV. The transitions between bands are smeared by 0.1 eV, and their lifetimes, which would smooth peaks and dips, are left out.", "A reflectance is a flat surface's at normal incidence, and the colour is that of its mirror reflection in daylight. They and ε are means over polarisations. The film is free-standing and has that mean ε, and the sunlight is AM1.5G. The sphere is far smaller than the wavelength, and a value for a range is a mean over photon energy. The dip is the lowest clear local minimum from 390 to 750 nm, and its place is only rough.", "The lowest plasmon is taken as the first energy at which ε₁ rises through zero with an ε₂ under 2, or under 5 if that zero is sharp. The strongest peak of energy loss can lie far higher. Over 8 eV ε₁ often grazes zero, so the plasmon can be many eV wide, and another zero could have counted. Its energy hasn't been tested against measurement."], "values": {"unscreened_plasma_energy_of_free_electrons_eV": 4.75, "least_unscreened_plasma_energy_over_polarisations_eV": 3.55, "polarisation_of_plasmon_and_onset": "along a", "lowest_plasmon_eV": 21.51, "interband_onset_eV": null, "reflectance_percent": {"450 nm": 44, "550 nm": 48, "633 nm": 51, "650 nm": 52}, "permittivity_at_633_nm": {"ε1": 5.1, "ε2": 20}, "dip_in_reflectance": {"wavelength_nm": 470, "reflectance_percent": 43}, "interband_ε2": {"0.5 eV": 15, "0.75 eV": 15, "1 eV": 18, "1.25 eV": 20, "1.5 eV": 22, "2 eV": 20, "3 eV": 16, "5 eV": 11}, "colour_CIELAB": {"L*": 75, "a*": 2, "b*": 4, "C*": 5}, "sunlight_absorbed_by_an_opaque_piece_percent": 47, "daylight_through_a_10_nm_film_percent": 25, "width_of_hyperbolic_range_eV": 0.0, "absorption_of_a_small_sphere_in_water_um2_per_um3": {"400 to 700 nm": 13, "700 to 1350 nm": 5.0}, "mean_interband_ε2_from_800_to_2500_nm": 18}, "structure": {"cell": {"a": 3.095, "b": 3.286, "c": 8.648}, "sites": [["Ti", "2a", 0, 0, 0], ["Nb", "2b", 0.5, 0, 0.2905], ["B", "2a", 0, 0, 0.7012], ["B", "2b", 0.5, 0, 0.5861]], "relaxed_in": "r²SCAN", "starting_structure": "a calculated one from the Materials Project"}, "ground_state": {"method": "r²SCAN", "program": "dft", "energy_above_hull_meV_per_atom": 0, "magnetic_order": "none"}, "notes_on_the_results": {"notes": ["The free electrons' plasma energy is 4.75 eV (6.4 along a, 3.7 along b and 3.6 along c). The plasmon is given for light polarised along a, where the crystal conducts best. That polarisation's ε₁ first rises through zero at 2.11 eV, but with an ε₂ of 12 that is too damped to count as a plasmon. The lowest zero that is sharp, or has little loss, is the plasmon at 21.51 eV.", "Up to 8 eV, the mean ε₂ of the transitions between bands has a local peak of 22 at 1.6 eV. For light polarised along a, the ε₂ of the transitions between bands is already over 1 at 0.3 eV, the lowest energy that is looked at, so no onset is given. A clear window, in which it stays under 1 just above the plasmon, is looked for only where the plasmon lies under 5 eV.", "At 633 nm, by axis, ε is −1.4 + 13i along a, 10 + 25i along b and 6.6 + 23i along c. Depending on the polarisation, it reflects 49% along a, 53% along b and 53% along c, a contrast of 4 points.", "The absorption of a small sphere of it in water has no strong, clear peak between 0.5 and 5 eV, but rises to 44 μm² per μm³ by 5 eV. The sphere's plasmon needs ε₁ near −3.5 and a small ε₂.", "From 4.23 eV to 5.78 eV, ε₁ is negative for one polarisation and positive for another, and that is the widest of several such stretches. But to count as hyperbolic it has to be larger in size than ε₂ in both, and no such range is 0.05 eV wide. Within that stretch it comes nearest at 4.65 eV, where ε is 0.08 + 14i along a, −2.6 + 15i along b and 2.1 + 12i along c."]}, "run_times": {"this_property": ["r²SCAN single point with independent-particle optics (4 atoms, 1,350 k-points, 675-point k-mesh for the optics, 42 bands, k·p interpolation between the k-points): 39 s on 4 vCPUs (AMD EPYC)."]}}